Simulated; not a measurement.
{"formula": "PrMn2Ge2", "space_group": "I4/mmm", "property": "orbital make-up of the electronic states", "method": {"name": "r²SCAN, with Löwdin's projections of the states", "program": "our DFT code", "known_error": "In our tests on 61 crystals, our DFT code and VASP agreed within 0.05 eV on a centre and 1 point on a share nine times in ten, but another choice of orbitals often changes a share by 10 to 60% of itself, and typically moves a centre by 0.1 eV, or by 0.3 for an early metal's d and 0.7 for a metal's p."}, "notes": ["Our DFT code projects the states on free atoms' orbitals, made orthogonal by Löwdin's method, and our own script averages over energy, so counts and shares are approximate.", "A shell's centre is the mean energy of the middle 80% of its filled states, over all its element's atoms, and its marks are the means around their 10% and 90% points. Its count includes its share of the bonds, so a formally empty shell has one too.", "Energies are from the Fermi level, and states are counted down to −12 eV, or −17 for Pr 5d, Ge 4s and Ge 4p. A shell may have gaps between its marks, so its centre is a mean and needn't be a level. Weight in a distant band can pull a mark far out, and the centre too.", "Densities of states are of both spins, and are converged to about 5%, except beside narrow peaks and in dips. Those at the Fermi level are averaged over about 0.1 eV, so beside a steep edge they take in its tail.", "The rest of the states lies in shells that aren't named, such as most elements' outer s, or in no orbital, as between the atoms. Most metals' empty p shells aren't projected on, so their neighbours' counts and shares take in part of that weight.", "The d shell of Pr is wide enough to take in part of the neighbours' states, so its weight in the filled states and at the Fermi level can be too high.", "The remaining notes are on the crystal's structure and ground state.", "Pr is calculated as trivalent, with its 4f electrons held in the core, so their moment and levels are left out. Its PAW file is pslibrary's, regenerated with an added f projector that was set by agreement with VASP.", "r²SCAN can give a metal moments that are too large, or that the real one lacks, and can choose the wrong order.", "r²SCAN's large moments on Mn made several metals' volumes over 5% too large in our tests."], "caution": "The crystal's structure or ground state is in some doubt; see the notes after the results.", "structure": {"cell": {"a": 4.193, "c": 10.96}, "sites": [["Pr", "2a", 0, 0, 0], ["Mn", "4d", 0, 0.5, 0.25], ["Ge", "4e", 0, 0, 0.3812]], "relaxed_in": "r²SCAN", "starting_structure": "a calculated one from the Materials Project"}, "values": {"filled_shells": {"Pr 5d": {"electrons_per_atom": 2.3, "centre_eV": -2.59, "lower_mark_eV": -7.6, "upper_mark_eV": -0.4}, "Mn 3d": {"electrons_per_atom": 5.6, "centre_eV": -3.17, "lower_mark_eV": -4.3, "upper_mark_eV": -1.1}, "Ge 4s": {"electrons_per_atom": 1.4, "centre_eV": -9.12, "lower_mark_eV": -10.4, "upper_mark_eV": -4.9}, "Ge 4p": {"electrons_per_atom": 3.3, "centre_eV": -3.05, "lower_mark_eV": -5.6, "upper_mark_eV": -1.1}}, "states_at_the_fermi_level_per_eV_per_atom": 0.45, "mean_states_per_eV_per_atom_in_ranges_from_the_fermi_level": {"−1.5 to 0 eV": 0.46, "−0.3 to 0 eV": 0.51, "0 to 0.3 eV": 0.32, "0 to 1.5 eV": 0.66}, "shares_at_the_fermi_level_percent": {"Mn 3d": 42, "Pr 5d": 31, "Ge 4p": 16, "Ge 4s": 3, "the rest": 8}, "states_at_the_fermi_level_per_eV_per_atom_of_its_element": {"Pr 5d": 0.68, "Mn 3d": 0.47, "Ge 4s": 0.029, "Ge 4p": 0.18}}, "ground_state": {"method": "r²SCAN", "program": "our DFT code", "energy_above_hull_meV_per_atom": 0, "magnetic_order_without_4f_moments": "antiferromagnetic"}, "notes_on_the_results": {"notes": ["Within 1.5 eV of the Fermi level the density of states, per eV and atom and averaged over about 0.1 eV, is highest (1.26) at the upper end of that range. Within 1.5 eV of the Fermi level it is lowest (0.29) at +0.15 eV.", "The remaining notes are on the crystal's structure and ground state.", "In its magnetic order, a distortion shifts atoms by up to 0.03 Å, which is averaged out in the structure that is given."]}, "run_times": {"this_property": ["Our DFT code, r²SCAN single point with density of states (20 atoms, 243 k-points, 768-point k-mesh for the density of states, spin-polarised): 89 s on 16 vCPUs (AMD EPYC)."]}}